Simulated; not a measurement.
{"formula": "TbAg(C2O4)(SO4)·H2O", "space_group": "C2/m", "property": "relaxed structure and formation energy", "method": {"name": "r²SCAN+rVV10", "program": "our DFT code", "known_error": "On molecular and organic crystals with hydrogen in our tests, none with a Hubbard U, it put 14 formation energies 0.1 eV per atom below their measured enthalpies, and made volumes 5% too small, on average. Its competing phases and elements may have used any of our builds. Put on one zero, their energies agreed within 0.13 meV per atom in nine of ten, but about one magnetic run in fifty ended in another state."}, "notes": ["The hull is built from a list of measured and predicted phases of these elements, in the same method. Most of those were relaxed by a learned potential and then loosely by DFT, which in a few left the potential's cell as it was.", "A label such as H1 counts that element's sites, in the structure's order.", "Our list of phases has no other structure of this formula, so none was compared.", "Tb is calculated as trivalent, with its 4f electrons held in the core, so their moment and levels are left out. Its PAW file is pslibrary's, regenerated with an added f projector that was set by agreement with VASP.", "Holding 4f in the core leaves false steps in formation energy from one lanthanide to the next. In our tests against measurement, and relative to La₂O₃, the sesquioxides in plain r²SCAN are bound too weakly by 0.4 eV for each Pr, 0.25 for Nd and 0.1 for Sm, and too strongly by up to 0.1 for Tb to Er and 0.2 for Tm. Gd's and Lu's, with 4f in the valence, are 0.15 and 0.2 too weak on that scale. The steps are smaller in alloys. The energy above the hull mostly cancels these steps. A frozen 4f shell overstates the lanthanides' contraction. In our r²SCAN tests against measured cells, insulators' volumes were typically 2% too large with Pr or Nd and 1 to 2% too small with Dy to Tm, against 0.5% too large with Y, La or Lu. Tb's filled 4f level can really lie above the anions' bands, and narrow the gap greatly. Tb₂O₃'s measured optical gap is 3.8 eV (quoted by Gillen et al., arXiv:1208.0503), while in our test HSE06 gave 5.1 with Tb's 4f shell frozen.", "r²SCAN+rVV10 puts Cu's and Ag's filled d levels too high, so such a compound's gap is typically 0.8 to 1.5 eV too narrow, and can close."], "caution": "Some of these results are doubtful; see the notes after them.", "values": {"formation_energy_eV_per_atom": -1.688, "energy_above_hull_meV_per_atom": 54, "band_gap_eV": 3.24, "gap_is_direct": false, "least_direct_gap_eV": 3.26, "density_g_per_cm3": 4.14, "volume_Å3_per_atom": 11.76, "magnetic_order_without_4f_moments": "none", "dimensions_of_bonding": 3, "is_polar": false, "nearest_neighbours_Å": {"H–O": 0.97, "C–O": 1.25, "S–O": 1.46, "Ag–O": 2.25, "Tb–O": 2.28}, "neighbours": {"Ag": "6 O (4 at 2.25 to 2.57 and 2 at 2.93 Å) and 1 Ag at 2.84 Å [3 more O at 3.15 to 3.24 Å]", "Tb": "8 O at 2.28 to 2.43 Å [TbO₈ triangular dodecahedron]", "H1": "1 O at 0.97 Å, facing 2 O at 2.16 Å (O–H···O 141°)", "H2": "1 O at 0.98 Å, facing 1 O at 1.70 Å (O–H···O 165°)", "C1 and C2": "2 O at 1.25 to 1.26 Å (125 to 127° apart) and 1 C at 1.51 to 1.54 Å", "S": "4 O (1 at 1.46, 1 at 1.48 and 2 at 1.49 Å)", "O1 and O2": "1 C at 1.25 to 1.26 Å, 1 Tb at 2.40 to 2.41 Å and 1 Ag at 2.52 to 2.57 Å", "O3": "1 S at 1.48 Å and 1 Tb at 2.28 Å", "O4": "2 H at 0.97 and 0.98 Å (108° apart) and 1 Tb at 2.31 Å", "O5": "1 S at 1.46 Å", "O6": "1 C at 1.25 Å, 1 Ag at 2.25 Å and 1 Tb at 2.43 Å", "O7": "1 S at 1.49 Å, 1 Tb at 2.32 Å and 1 Ag at 2.93 Å"}, "shortest_distances_of_other_pairs_Å": {"Ag–C": 2.86, "Ag–S": 3.2}, "lowest_mixture_of_other_formulas": [{"formula": "Tb2(SO4)3·8H2O", "space_group": "C2/c", "share_of_atoms": 0.32, "formation_energy_eV_per_atom": -1.635, "structure_is_from": "the Materials Project"}, {"formula": "CO2", "space_group": "Pa-3", "share_of_atoms": 0.25, "formation_energy_eV_per_atom": -1.384, "structure_is_from": "the Materials Project"}, {"formula": "Tb2(CO3)3", "space_group": "I2_13", "share_of_atoms": 0.194, "formation_energy_eV_per_atom": -2.482, "structure_is_by_analogy": true}, {"formula": "Tb2(SO4)3", "space_group": "C2/c", "share_of_atoms": 0.162, "formation_energy_eV_per_atom": -2.381, "structure_is_by_analogy": true}, {"formula": "Ag", "share_of_atoms": 0.042}, {"formula": "Ag2S", "space_group": "P2_1/c", "share_of_atoms": 0.031, "formation_energy_eV_per_atom": -0.107, "structure_is_from": "the Materials Project"}], "energy_above_that_mixture_meV_per_atom": 54}, "structure": {"cell": {"a": 13.526, "b": 6.876, "c": 9.011, "beta": 116.12}, "sites": [["Ag", "4i", 0.0818, 0, 0.1665], ["Tb", "4i", 0.2444, 0, 0.7623], ["H", "4i", 0.3053, 0, 0.4813], ["H", "4i", 0.4179, 0, 0.6416], ["C", "4g", 0, 0.39, 0], ["C", "4i", 0.0182, 0, 0.4305], ["S", "4i", 0.3283, 0, 0.2031], ["O", "4i", 0.0557, 0, 0.7154], ["O", "4i", 0.1198, 0, 0.4723], ["O", "4i", 0.2561, 0, 0.0229], ["O", "4i", 0.3378, 0, 0.6006], ["O", "4i", 0.4441, 0, 0.238], ["O", "8j", 0.0896, 0.3083, 0.0892], ["O", "8j", 0.1986, 0.3274, 0.7217]], "relaxed_in": "r²SCAN+rVV10", "before_relaxation": {"source": "a calculated one from the Materials Project", "space_group": "C2/m", "cell": {"a": 13.825, "b": 6.955, "c": 9.089, "beta": 116.97}, "sites": [["Ag", "4i", 0.0864, 0, 0.1685], ["Tb", "4i", 0.2428, 0, 0.7683], ["H", "4i", 0.301, 0, 0.4883], ["H", "4i", 0.4152, 0, 0.647], ["C", "4g", 0, 0.3902, 0], ["C", "4i", 0.0172, 0, 0.4301], ["S", "4i", 0.3337, 0, 0.2164], ["O", "4i", 0.0563, 0, 0.7178], ["O", "4i", 0.1183, 0, 0.4724], ["O", "4i", 0.2612, 0, 0.0345], ["O", "4i", 0.3356, 0, 0.6088], ["O", "4i", 0.4484, 0, 0.2528], ["O", "8j", 0.0906, 0.3077, 0.082], ["O", "8j", 0.1928, 0.3274, 0.7092]]}}, "notes_on_the_results": {"notes": ["DFT reaches this structure both by itself and after a learned potential has taken the relaxation's first steps. Its relaxation looked for no distortion of lower symmetry, except any that an order of spins or orbitals brings. A separate calculation of its harmonic phonons, in the same method, gave an imaginary mode. That may mean that the crystal would distort at 0 K. These values are for the structure as given.", "Through its 6 O, Ag shares edges with 2 Tb and 1 S, and corners with 2 Tb. Through its 8 O, Tb shares edges with 2 Ag, and corners with 2 Ag and 3 S. Through its 4 O, S shares an edge with 1 Ag, and corners with 3 Tb. That count leaves out C.", "The formation energy is relative to fcc Ag, hcp Tb (taken without spin, though weak 5d moments would lower that metal by about 20 meV per atom in r²SCAN with 4f frozen), H₂ molecules, graphite, orthorhombic S₈ and O₂ molecules.", "The relaxed crystal is itself among the listed phases, one from the Materials Project, and the Materials Project or the COD lists a sample in its space group.", "No moments survive from a start with parallel spins.", "The band gap is indirect, from Γ to the zone-boundary point k = (0.5, 0.5, −0.5). The least direct gap lies at the zone-boundary point k = (0.5, 0.5, −0.5). Here k is in the reciprocal axes of the conventional cell."]}, "run_times": {"relaxation_and_ground_state": ["The learned potential PET-OMat, first guess at the structure, which DFT may not use (32 atoms): 15 s on 4 vCPUs (AMD EPYC).", "Our DFT code, r²SCAN+rVV10 single point, 3 runs (32 atoms): from 11 s (30 k-points, spin-polarised) to 14 s (108 k-points) on 16 vCPUs (AMD EPYC), summing to 39 s.", "Our DFT code, r²SCAN+rVV10 relaxation, 2 runs (32 atoms): 14 s (18 k-points, 6 steps) and 20 s (30 k-points, 9 steps) on 16 vCPUs (AMD EPYC).", "Our DFT code, r²SCAN+rVV10 single point with band energies, 3 runs (32 atoms, 30 k-points): from 10 s (bands at 15 k-points) to 20 s (bands at 62 k-points) on 16 vCPUs (AMD EPYC), summing to 42 s.", "Together these used 32 vCPU-minutes."]}}